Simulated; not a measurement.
{"formula": "La2Pt3Ge", "space_group": "Pmm2", "property": "surface energy and work function", "of": {"face": "(0 0 1)", "terminations": ["Pt, with Ge at 1.10 Å beneath it as cut", "La, with Pt at 1.17 Å beneath it as cut"]}, "method": {"name": "r²SCAN on a slab", "program": "dft", "known_error": "In our r²SCAN tests, work functions were 0.2 eV too low on average and up to 0.7 (37 faces of 16 crystals), and five elements' mean surface energies within 21% of measurement; compounds' are untested."}, "notes": ["The surface stress is rough: in our test on one face of a metal, it went from 0.8 to 1.9 N/m with the mesh and the thickness.", "The cut breaks 23.1 La–Pt (3.32 Å), 11.6 La–Ge (3.28 Å) and 5.8 Pt–Pt (2.69 Å) bonds per nm², for the two new faces together.", "The slab's two sides differ, so its energy and stress are their means, and any pair of numbers is in the order of the terminations.", "The slab is bare and stoichiometric. A learned potential (PET-OMat) chose its cut and starting positions, from which r²SCAN relaxed it, with its middle held. A reconstruction may have been missed, and no other thickness was tried.", "The values leave out spin–orbit coupling."], "values": {"mean_surface_energy_J_per_m2": 1.36, "work_function_eV": [4.59, 2.32], "mean_tensile_surface_stress_averaged_over_directions_N_per_m": 0.1, "outer_atoms_move_out_from_slab_middle_A": [{"Pt": -0.21}, {"La": -0.32}]}, "structure": {"cell": {"a": 3.957, "b": 4.375, "c": 7.856}, "sites": [["La", "1a", 0, 0, 0], ["La", "1b", 0, 0.5, 0.477], ["Pt", "1c", 0.5, 0, 0.3286], ["Pt", "1c", 0.5, 0, 0.6704], ["Pt", "1d", 0.5, 0.5, 0.1248], ["Ge", "1d", 0.5, 0.5, 0.8103]], "relaxed_in": "r²SCAN", "starting_structure": "a calculated one from the Alexandria database", "slab": {"atoms": 12, "thickness_A": 15.7, "surface_cell": {"a": 3.96, "b": 4.38, "gamma": 90.0}}}, "ground_state": {"method": "r²SCAN", "program": "dft", "energy_above_hull_meV_per_atom": 29, "magnetic_order": "none"}, "notes_on_the_results": {"notes": ["Another cut of this face gives 1.34 J/m², as the mean of its two sides."]}, "run_times": {"this_property": ["The learned potential PET-OMat, first guess at the structure, which DFT may not use (6 atoms): 9 s on 4 vCPUs (AMD EPYC).", "The learned potential PET-OMat, screening and relaxations of candidate slabs, 3 runs (at most 112 atoms): from 55 s (1 face) to 2.7 min (12 faces) on 16 vCPUs (Intel Xeon), summing to 5.0 min.", "r²SCAN relaxation in a fixed cell, 2 runs (cell with vacuum): 8 s (30 atoms, 35 k-points, 8 steps) and 13 s (60 atoms, 20 k-points, 7 steps) on one H100 GPU.", "r²SCAN single point, 2 runs (cell with vacuum): 91 s (30 atoms, 70 k-points) and 4.0 min (60 atoms, 35 k-points) on 16 vCPUs (AMD EPYC).", "r²SCAN single point (6 atoms, 1,680 k-points): 2.0 min on 4 vCPUs (Intel Xeon 6975P-C).", "r²SCAN single point (12 atoms, 840 k-points): 6 s on one H100 GPU.", "r²SCAN relaxation in a fixed cell, 3 runs (cell with vacuum): from 22 s (12 atoms, 90 k-points, 4 steps) to 2.9 min (48 atoms, 25 k-points, 8 steps) on 16 vCPUs (AMD EPYC), summing to 3.9 min.", "r²SCAN single point, 5 runs: from 21 s (12 atoms, 735 k-points) to 3.5 min (48 atoms, 49 k-points, cell with vacuum) on 16 vCPUs, summing to 5.6 min.", "Together these used 5.5 vCPU-hours and 27 s of an H100.", "These runs were for 5 cuts of its faces together."]}}